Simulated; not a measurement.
{"formula": "Sc2CoIn", "space_group": "P4/mmm", "property": "surface energy and work function", "of": {"face": "(1 0 0)", "termination": "half a plane of Sc, with CoIn at 1.64 Å beneath it as cut"}, "method": {"name": "r²SCAN on a slab", "program": "dft", "known_error": "In our r²SCAN tests on four faces of Fe and Ni, work functions were 0.25 to 1.0 eV too low, and Fe's mean surface energy matched measurement; other magnets' are untested."}, "notes": ["The slab was started in the crystal's magnetic order, and no other was tried at the face.", "The surface stress is rough: in our test on one face of a metal, it went from 0.8 to 1.9 N/m with the mesh and the thickness.", "The moments are sizes, for each element's outermost atoms, however deep those lie. Each is within a sphere whose radius is about 0.4 of its atom's shortest bond, so a change in that bond at the face changes the value by that alone.", "The cut leaves half of one plane on each side, and a face that ends in a whole plane can have very different values.", "The cut breaks 17.1 Sc–Co (2.76 Å), 17.1 Sc–In (3.10 Å), 12.9 Sc–Sc (3.01 to 3.28 Å) and 4.3 In–In (3.28 Å) bonds per nm², for the two new faces together.", "The slab is bare and stoichiometric. A learned potential (PET-OMat) chose its cut and starting positions, from which r²SCAN relaxed it. A reconstruction may have been missed, and no other thickness was tried.", "The remaining notes are on the crystal's structure and ground state.", "r²SCAN can give a metal moments that are too large, or that the real one lacks, and can choose the wrong order."], "caution": "The crystal's structure or ground state is in some doubt; see the notes after the results.", "values": {"surface_energy_J_per_m2": 1.77, "work_function_eV": 3.03, "tensile_surface_stress_averaged_over_directions_N_per_m": 1.2, "outer_atoms_move_out_from_slab_middle_A": {"Sc": -0.31}, "moment_within_spheres_of_topmost_atoms_μB": {"Co": 0.69}, "their_moment_within_spheres_in_the_crystal_μB": {"Co": 1.58}}, "structure": {"cell": {"a": 3.276, "c": 7.121}, "sites": [["Sc", "2g", 0, 0, 0.2111], ["Co", "1c", 0.5, 0.5, 0], ["In", "1d", 0.5, 0.5, 0.5]], "relaxed_in": "r²SCAN", "starting_structure": "a calculated one from the Open Quantum Materials Database", "slab": {"atoms": 16, "thickness_A": 13.1, "surface_cell": {"a": 3.28, "b": 7.12, "gamma": 90.0}}}, "ground_state": {"method": "r²SCAN", "program": "dft", "energy_above_hull_meV_per_atom": 0, "magnetic_order": "ferromagnetic", "kind_of_order_is_decided_in_this_method": false}, "notes_on_the_results": {"notes": ["The remaining notes are on the crystal's structure and ground state.", "The magnetic order is undecided, since the lowest states are too close to rank with confidence."]}, "run_times": {"this_property": ["The learned potential PET-OMat, first guess at the structure, which DFT may not use (4 atoms): 11 s on 4 vCPUs (Intel Xeon).", "The learned potential PET-OMat, screening and relaxations of candidate slabs, 3 runs (at most 96 atoms): from 22 s (1 face) to 1.8 min (14 faces) on 16 vCPUs (Intel Xeon), summing to 2.5 min.", "r²SCAN relaxation in a fixed cell, 3 runs (spin-polarised, cell with vacuum): from 13 s (8 atoms, 121 k-points, 3 steps) to 54 s (20 atoms, 44 k-points, 5 steps) on 16 vCPUs (AMD EPYC), summing to 1.9 min.", "r²SCAN single point, 4 runs (spin-polarised): from 30 s (4 atoms, 2,890 k-points) to 55 s (4 atoms, 2,754 k-points) on 4 vCPUs (AMD EPYC), summing to 3.0 min.", "r²SCAN single point, 2 runs (spin-polarised, cell with vacuum): 85 s (16 atoms, 136 k-points) and 1.8 min (20 atoms, 102 k-points) on 16 vCPUs (AMD EPYC).", "Together these used 2.2 vCPU-hours.", "These runs were for 3 cuts of its faces together."]}}